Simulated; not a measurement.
{"formula": "Ag5Br4Cl2", "space_group": "C2/m", "property": "electric field gradients and quadrupole couplings", "method": {"name": "r²SCAN+rVV10", "program": "dft", "known_error": "In our tests on 74 crystals, 83 quadrupole couplings of various elements lay typically 10% from the measured ones, and within 25% four times in five, though small ones can be far off."}, "notes": ["The gradients are for atoms at rest. Vzz is the tensor's principal value of largest size. A coupling is the size of eQVzz/h, for the isotope's tabulated quadrupole moment Q (Stone, IAEA, INDC(NDS)-0833, 2021). A site's number counts its element's sites in the structure's order."], "caution": "Some of these results are doubtful; see the notes after them.", "structure": {"cell": {"a": 7.201, "b": 3.965, "c": 19.322, "beta": 88.59}, "sites": [["Ag", "2a", 0, 0, 0], ["Ag", "4i", 0.1655, 0, 0.6392], ["Ag", "4i", 0.2972, 0, 0.1563], ["Br", "4i", 0.0478, 0, 0.7684], ["Br", "4i", 0.169, 0, 0.4233], ["Cl", "4i", 0.3435, 0, 0.9256]], "relaxed_in": "r²SCAN+rVV10", "starting_structure": "a calculated one from the Alexandria database"}, "values": {"sites": {"Ag1": {"Vzz_1e21_V_per_m2": 2.33, "asymmetry": 0.06}, "Ag2": {"Vzz_1e21_V_per_m2": -2.54, "asymmetry": 0.09}, "Ag3": {"Vzz_1e21_V_per_m2": 1.76, "asymmetry": 0.81}, "Br1": {"Vzz_1e21_V_per_m2": -10.9, "asymmetry": 0.39, "isotope": "79Br", "quadrupole_coupling_size_MHz": 81.2, "highest_NQR_line_MHz": 41.6}, "Br2": {"Vzz_1e21_V_per_m2": 13.6, "asymmetry": 0.6, "isotope": "79Br", "quadrupole_coupling_size_MHz": 101, "highest_NQR_line_MHz": 53.7}, "Cl": {"Vzz_1e21_V_per_m2": -5.09, "asymmetry": 0.9, "Vzz_axis": "at 74° to its shortest bond (to Ag)", "isotope": "35Cl", "quadrupole_coupling_size_MHz": 10.1, "highest_NQR_line_MHz": 5.67}}}, "ground_state": {"method": "r²SCAN+rVV10", "program": "dft", "energy_above_hull_meV_per_atom": 52, "magnetic_order": "none"}, "notes_on_the_results": {"notes": ["By Löwdin's projections, Cl's p orbital along the axis of Vzz holds 1.90 electrons, and the two across it 1.84 each on average. These counts move charge from anions to cations, so they compare only between sites with like neighbours, and to about 0.03 electron. In our tests an imbalance of under 0.2 electron followed the gradient poorly.", "At Ag1, Ag2, Ag3, Br1 and Br2, a coarser mesh of k-points may change the gradient by up to a quarter, or by 0.04 × 10²¹ V/m² where it is small.", "Where the asymmetry is near 1, Vzz's sign and axis say little.", "The remaining notes are on the crystal's structure and ground state.", "The crystal's relaxation moved far from the starting structure.", "By the formula's charges, there are holes on its Ag or its anions, which r²SCAN+rVV10 may spread too far. So the real crystal may have moments or a gap, as most other salts with such holes do in our calculations."]}, "run_times": {"this_property": ["r²SCAN+rVV10 single point with electric field gradients, 2 runs (11 atoms): 17 s (392 k-points) and 46 s (768 k-points) on 16 vCPUs (Intel Xeon).", "r²SCAN+rVV10 single point (11 atoms, 392 k-points): 17 s on 16 vCPUs (AMD EPYC).", "Together these used 21 vCPU-minutes."]}}